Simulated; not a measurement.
{"formula": "CdSb", "space_group": "Pbca", "property": "relaxed structure and ground state", "method": {"name": "LDA", "program": "dft", "in_general": "The crystal is relaxed with density functional theory in a plane-wave PAW code, using LDA, the local density approximation, with spin. DFT starts from a learned potential's guess (PET-MAD or PET-OMat) where that lies near the starting structure, and from the starting structure too where the guess goes far. A few collinear magnetic orders are tried wherever a moment survives, and the relaxation keeps the starting symmetry unless such an order lowers it. All this is at 0 K, for perfectly ordered crystals, without zero-point energy, spin–orbit coupling, a Hubbard U or long-range dispersion forces.", "caveats": ["Its PAW files were made for PBE, and in tests two programs' LDA formation energies typically differed by 0.01 eV per atom, and by 0.02 in oxides."]}, "structure": {"cell": {"a": 6.378, "b": 8.139, "c": 8.447}, "sites": [["Cd", "8c", 0.0438, 0.117, 0.1318], ["Sb", "8c", 0.1398, 0.576, 0.895]], "relaxed_in": "LDA", "starting_structure": "a measured one from the Crystallography Open Database", "before_relaxation": {"space_group": "Pbca", "cell": {"a": 6.471, "b": 8.253, "c": 8.526}, "sites": [["Cd", "8c", 0.044, 0.119, 0.128], ["Sb", "8c", 0.136, 0.572, 0.892]]}}, "values": {"volume_Å3_per_atom": 27.41, "density_g_per_cm3": 7.09, "formation_energy_eV_per_atom": -0.006, "band_gap_eV": 0.0, "magnetic_order": "none"}, "measured": ["Measured at an unlisted temperature: a = 6.471 Å, b = 8.253 Å and c = 8.526 Å (Wyckoff, Crystal Structures, volume 1, 1963; COD 9008881). The relaxed volume is 3.7% smaller. In the measured cell, the relaxed fractional coordinates put every atom within 0.05 Å of its measured place."], "notes_on_the_results": {"notes": ["Relaxed CdSb: space group Pbca, 16 atoms in the primitive cell, 27.41 Å³ per atom, 7.09 g/cm³", "Neighbours: Cd has 4 Sb at 2.77 to 3.03 Å and 1 Cd at 2.98 Å. Sb has 4 Cd at 2.77 to 3.03 Å and 1 Sb at 2.80 Å.", "Formation energy: −0.006 eV per atom, from hcp Cd (space group P6_3/mmc) and rhombohedral Sb (space group R-3m).", "Magnetism: no moments survive from a start with parallel spins.", "Band gap (LDA): none, or under 0.05 eV, as the valence and conduction bands touch or nearly do. The density of states at the Fermi level, averaged over about 0.1 eV, is under 0.02 per eV per atom."]}, "run_times": {"this_calculation": ["LDA single point, 5 runs (16 atoms): from 9 s (36 k-points, light settings) to 28 s (24 k-points, spin-polarised) on 4 vCPUs (Intel Xeon), summing to 94 s.", "LDA relaxation (16 atoms, 54 k-points, 6 steps): 28 s on 16 vCPUs (Intel Xeon).", "LDA single point with band energies (16 atoms, 54 k-points, bands at 88 k-points): 40 s on 16 vCPUs (Intel Xeon).", "LDA single point with band energies, 3 runs (16 atoms, 54 k-points): from 47 s (bands at 6 k-points) to 64 s (bands at 22 k-points) on 4 vCPUs (Intel Xeon), summing to 2.8 min.", "Together these used 36 vCPU-minutes."]}}